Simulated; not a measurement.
{"formula": "ZnCoGeO4", "space_group": "Cmcm", "property": "Bader charges", "method": {"name": "r²SCAN+U (U = 2.3 eV on Co), with Bader's analysis of the density", "program": "our DFT code", "known_error": "In our tests on over 100 crystals, our DFT code's and VASP's mean charges of an element differed by 0.01 e in the median, and by about 0.3 e at most, in perchlorates, where our DFT code's match a calculation with all the electrons."}, "notes": ["A Bader charge is not an oxidation state: in a salt it's usually smaller, and in an alloy it also counts how the atoms share the space.", "Our own script averages the atoms' charges, and gives any maximum of the density on a bond between two like atoms of a non-metal or metalloid to those atoms.", "The remaining notes are on the crystal's structure and ground state.", "In our tests on oxides, the gap in r²SCAN with a U missed measured ones by 0.5 eV on average, and was about as often too wide as too narrow.", "r²SCAN+U can choose the wrong magnetic order, or give one to a crystal that really has none."], "caution": "The crystal's structure or ground state is in some doubt; see the notes after the results.", "structure": {"cell": {"a": 5.676, "b": 8.795, "c": 6.194}, "sites": [["Zn", "4c", 0, 0.337, 0.25], ["Co", "4a", 0, 0, 0], ["Ge", "4c", 0, 0.6507, 0.25], ["O", "8f", 0, 0.2338, 0.5213], ["O", "8g", 0.2361, 0.5158, 0.25]], "relaxed_in": "r²SCAN+U (U = 2.3 eV on Co)", "starting_structure": "a calculated one from the Alexandria database"}, "values": {"mean_charges_e": {"Zn": 1.31, "Co": 1.45, "Ge": 2.41, "O": -1.29}, "mean_basin_volumes_Å3": {"Zn": 10.3, "Co": 9.2, "Ge": 7.7, "O": 12.5}}, "ground_state": {"method": "r²SCAN+U", "program": "our DFT code", "energy_above_hull_meV_per_atom": 66, "magnetic_order": "antiferromagnetic"}, "notes_on_the_results": {"notes": ["The remaining notes are on the crystal's structure and ground state.", "The crystal lies 66 meV per atom above another structure of this formula, one from OQMD in space group P4_122."]}, "run_times": {"this_property": ["Our DFT code, r²SCAN+U single point with Bader charges (28 atoms, 126 k-points, spin-polarised): 56 s on 16 vCPUs (Intel Xeon)."]}}